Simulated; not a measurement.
{"formula": "Y4AlSeS2", "space_group": "P2/m", "property": "electric field gradients and quadrupole couplings", "method": {"name": "r²SCAN", "program": "dft", "known_error": "In our tests on 74 crystals, 83 quadrupole couplings of various elements lay typically 10% from the measured ones, and within 25% four times in five, though small ones can be far off."}, "notes": ["The gradients are for atoms at rest. Vzz is the tensor's principal value of largest size. A coupling is the size of eQVzz/h, for the isotope's tabulated quadrupole moment Q (Stone, IAEA, INDC(NDS)-0833, 2021). A site's number counts its element's sites in the structure's order.", "At Y1, Y2, Se, S1 and S2, a coarser mesh of k-points may change the gradient by up to a quarter, or by 0.04 × 10²¹ V/m² where it is small."], "structure": {"cell": {"a": 7.079, "b": 3.921, "c": 7.111, "beta": 108.5}, "sites": [["Y", "2m", 0.2592, 0, 0.7601], ["Y", "2n", 0.261, 0.5, 0.2553], ["Al", "1a", 0, 0, 0], ["Se", "1f", 0, 0.5, 0.5], ["S", "1e", 0.5, 0.5, 0], ["S", "1g", 0.5, 0, 0.5]], "relaxed_in": "r²SCAN", "starting_structure": "a calculated one from the Alexandria database"}, "values": {"sites": {"Y1": {"Vzz_1e21_V_per_m2": -3.04, "asymmetry": 0.48}, "Y2": {"Vzz_1e21_V_per_m2": 4.77, "asymmetry": 0.23}, "Al": {"Vzz_1e21_V_per_m2": 2.92, "asymmetry": 0.12, "Vzz_axis": "along b", "isotope": "27Al", "quadrupole_coupling_size_MHz": 10.4, "highest_NQR_line_MHz": 3.1}, "Se": {"Vzz_1e21_V_per_m2": 4.58, "asymmetry": 0.23}, "S1": {"Vzz_1e21_V_per_m2": 1.9, "asymmetry": 0.56, "isotope": "33S", "quadrupole_coupling_size_MHz": 3.18, "highest_NQR_line_MHz": 1.67}, "S2": {"Vzz_1e21_V_per_m2": -2.17, "asymmetry": 0.73, "isotope": "33S", "quadrupole_coupling_size_MHz": 3.64, "highest_NQR_line_MHz": 1.98}}}, "ground_state": {"method": "r²SCAN", "program": "dft", "energy_above_hull_meV_per_atom": 74, "magnetic_order": "none"}, "notes_on_the_results": {"notes": ["By Löwdin's projections, Al's p orbital along the axis of Vzz holds 0.75 electrons, and the two across it 0.94 each on average. These counts move charge from anions to cations, so they compare only between sites with like neighbours, and to about 0.03 electron. In our tests an imbalance of under 0.2 electron followed the gradient poorly."]}, "run_times": {"this_property": ["r²SCAN single point with electric field gradients, 2 runs (8 atoms): 11 s (960 k-points) and 24 s (2,112 k-points) on 16 vCPUs (AMD EPYC).", "r²SCAN single point (8 atoms, 480 k-points): 10 s on 16 vCPUs (AMD EPYC).", "Together these used 12 vCPU-minutes."]}}